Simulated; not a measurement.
{"property": "how strain changes a hop's barrier", "host": "α-Al2O3", "formula": "Al2O3", "defect": "C on a site of O paired with a vacancy of O", "symbol": "C_O–v_O", "method": "Plane-wave PAW DFT, in a supercell of 190 sites with one k-point away from Γ, Gaussian smearing of 0.01 eV and no symmetry, at 0 K and without vibrations, dispersion or spin–orbit coupling. The starts are the lowest form and the highest saddle of the lowest path for long-range travel that a search with elastic bands had found in r²SCAN, without strain and with an older build. That path keeps the vacancy within 4.0 Å of the guest. r²SCAN relaxed the atoms to 0.005 eV/Å without strain, and to 0.01 at each strain of the series. The saddle, to twice those forces, came from a minimum-mode search that tested its curvature and order once but not its ends, and was mostly followed by relaxations across that mode and our own Newton steps along it. HSE06 and PBEsol each moved the atoms again, without strain. Each method has its own lattice and elastic constants, and its cutoff's middle is 570 eV in r²SCAN, 510 eV in HSE06 and 510 eV in PBEsol. Each relaxed cell was searched for lower electronic states. A strained one starts from the unstrained structure and magnetic order, so another form may come lower under strain. Dipoles come from the stress less the perfect supercell's, averaged over the defect's own symmetry.", "known_error": "This kind missed its check against measurements. The main methods missed five measured migration volumes, all small, by 93% of their mean size on average. Only one was in a host with a gap, germanium, where r²SCAN has the right sign but over twice the size. No saddle's anisotropy was checked. A migration volume can depend on the supercell's size, mostly in oxides and Ge. In r²SCAN a larger supercell changed 13 of 77 migration volumes by over 10% and 0.5 Å³, with a median of 19% among those. Ten of them were among the 32 in oxides, and two among the five in Ge.", "definitions": "Strain and stress are positive in tension. The conventional cell's a lies along x and its b in the plane of x and y, and tensors are listed as xx, yy, zz, yz, xz and xy. The elastic dipole is minus the formation energy's slope in the strain, with the atoms' chemical potentials fixed. The relaxation volume is that energy's slope in the pressure, where 1 Å³ is 6.24 meV/GPa. It's the crystal's change of volume at a fixed number of sites. An atom's listed neighbours are only its nearest, and may leave out bonds that are over about a tenth longer. So these volumes and the series leave out the new site that a vacancy's atom may take elsewhere, which its formation volume and enthalpy would include. The barrier is the saddle's energy over the lowest form's, which needn't lie beside it, and leaves out the defect's formation. The migration dipole is the saddle's less the mean over the lowest form's orientations, and a positive migration volume means that pressure raises the barrier. Under biaxial strain the crystal is a film on the named plane with a free face, and under uniaxial stress a bar along the named direction with free sides, both by linear elasticity. Slopes are for the printed orientation under each equivalent plane or direction. The series takes at each sign the one that lowers the energy most, as if the defect could turn, and does so for the form and the saddle separately, so it gives the easiest copy of this hop, which needn't be enough for long-range travel. The barrier's slopes hold only while a strain splits the lowest form's orientations by less than kT.", "notes": ["Another saddle on the path lay within 0.15 eV of this one, and could become the highest under strain.", "Another form lay within 0.15 eV of the lowest, and could fall below it under strain.", "This charge needn't be the stable one at a given Fermi level."], "host_crystal": {"space_group": "R-3c", "a_b_c_Å": {"r²SCAN": [4.759, 4.759, 12.996], "HSE06": [4.753, 4.753, 12.98], "PBEsol": [4.774, 4.774, 13.014]}, "volume_per_atom_Å3": {"r²SCAN": 8.5, "HSE06": 8.46, "PBEsol": 8.56}, "bulk_modulus_GPa": {"r²SCAN": 255, "HSE06": 258, "PBEsol": 242}, "elastic_constants_in_r²SCAN_GPa": {"C11": 499, "C12": 162, "C13": 119, "C14": 22, "C24": -22, "C33": 503, "C44": 150, "C56": 22, "C66": 168}, "band_gap_eV": {"r²SCAN": 7.15, "HSE06": 8.17, "PBEsol": 6.04}, "gap_under_pressure_meV_per_GPa": {"r²SCAN": 49.6, "HSE06": 51.3, "PBEsol": 49.4}}, "lowest_form": {"charge": 0, "net_spin_μB": 0, "structure_in_r²SCAN": {"point_group_within_0.1_Å": "1", "in_words": "One C has 4 Al at 1.87 to 1.99 Å, and lies 0.34 Å from a site of O, which in the perfect crystal has 4 neighbours at a mean 1.91 Å. A site of O, which in the perfect crystal has 4 neighbours at a mean 1.91 Å, is empty, with 4 Al at 2.00 to 2.13 Å from its middle.", "nearest_atoms_Å": ["C 0.97 0.52 -0.01", "Al -0.15 0.79 1.46", "Al 2.12 -0.69 0.83", "Al -0.21 0.86 -1.43", "Al 2.05 2.01 -0.78", "Al -0.09 -2.03 -0.94", "Al -2.81 -0.62 1.00"]}, "Bader_charges_and_volumes_in_r²SCAN": "C -2.97 e and 19.4 Å³; the perfect host's Al +2.60 e and 3.1 Å³; the perfect host's O -1.73 e and 12.1 Å³", "elastic_dipole_eV": {"r²SCAN": [8.8, 12.2, 17.3, -2.0, -2.8, -7.6], "HSE06": [9.0, 12.3, 17.5, -2.0, -2.9, -7.7], "PBEsol": [8.2, 11.3, 15.9, -2.1, -2.2, -6.9]}, "relaxation_volume_Å3": {"r²SCAN": 8.1, "HSE06": 8.1, "PBEsol": 7.9}}, "saddle": {"charge": 0, "net_spin_μB": 0, "structure_in_r²SCAN": {"point_group_within_0.1_Å": "1", "in_words": "One C lies between the sites, with 2 Al at 1.79 to 1.80 Å and 1 Al at 2.01 Å. A site of O, which in the perfect crystal has 4 neighbours at a mean 1.91 Å, is empty, with 1 Al at 1.92 Å and 3 Al at 2.09 to 2.16 Å from its middle. A site of O, which in the perfect crystal has 4 neighbours at a mean 1.91 Å, is empty, with 4 Al at 1.95 to 2.24 Å from its middle. The host's other largest moves are Al by 0.66 Å, O by 0.62 Å and Al by 0.39 Å.", "nearest_atoms_Å": ["C 0.18 0.15 0.19", "Al 1.32 -1.06 -0.47", "Al -1.50 0.80 0.16", "Al 1.15 2.04 -2.03", "Al -1.32 -2.20 1.88", "Al 0.93 1.65 1.28", "Al 1.24 -0.69 2.24", "Al -1.40 0.59 -2.54", "O 2.33 0.53 1.36"]}, "Bader_charges_and_volumes_in_r²SCAN": "C -2.91 e and 21.5 Å³", "elastic_dipole_eV": {"r²SCAN": [30.7, 23.9, 5.1, 7.6, 3.4, -10.5], "HSE06": [30.7, 23.8, 5.0, 7.6, 3.3, -10.4], "PBEsol": [28.4, 21.9, 3.7, 7.2, 2.8, -9.9]}, "relaxation_volume_Å3": {"r²SCAN": 12.2, "HSE06": 12.0, "PBEsol": 11.6}}, "hop": {"largest_moves_between_its_ends": "C by (-0.4, -1.2, 2.0) Å", "barrier_eV": {"r²SCAN": 2.95, "HSE06": 2.95, "PBEsol": 2.81}, "migration_dipole_eV": {"r²SCAN": [20.2, 13.4, -12.2, 7.6, 3.4, -10.5], "HSE06": [20.1, 13.2, -12.5, 7.6, 3.3, -10.4], "PBEsol": [18.7, 12.2, -12.2, 7.2, 2.8, -9.9]}, "migration_volume_Å3": {"r²SCAN": 4.1, "HSE06": 3.9, "PBEsol": 3.7}, "slopes_of_the_barrier": {"meV_per_%_of_biaxial_strain": {"(0 0 1)": {"r²SCAN": -393, "HSE06": -393, "PBEsol": -370}}, "meV_per_%_of_strain_under_uniaxial_stress": {"[1 0 0]": {"r²SCAN": -168, "HSE06": -169, "PBEsol": -160}, "[0 1 0]": {"r²SCAN": -247, "HSE06": -244, "PBEsol": -231}, "[1 1 0]": {"r²SCAN": -1, "HSE06": -1, "PBEsol": 0}}}, "classical_rates_with_an_assumed_prefactor_of_1e13_per_s": {"at_400_°C": {"log10_of_hops_per_s": {"r²SCAN": -9.1, "HSE06": -9.1, "PBEsol": -8.0}, "factor_at_1_GPa_of_pressure": {"r²SCAN": 0.65, "HSE06": 0.66, "PBEsol": 0.67}, "range_of_the_methods_in_decades": 1.1}, "at_1000_°C": {"log10_of_hops_per_s": {"r²SCAN": 1.3, "HSE06": 1.3, "PBEsol": 1.9}, "factor_at_1_GPa_of_pressure": {"r²SCAN": 0.79, "HSE06": 0.8, "PBEsol": 0.81}, "range_of_the_methods_in_decades": 0.6}}}, "agreement_of_the_methods": "Each of the defect's volumes and slopes has 3 methods. Of the 6 that aren't close to zero, they agree on every sign, and their range is a median 6% of the largest size.", "series_in_r²SCAN": {"hydrostatic_pressure": {"volume_change_%": [-1.5, 0.0, 1.5], "pressure_GPa": [3.96, 0.0, -3.71], "lowest_form": {"change_in_formation_energy_meV": [190, 0, -198], "mean_distance_from_C_to_its_4_nearest_Al_Å": [1.894, 1.901, 1.909], "mean_distance_from_an_empty_site_of_O_to_its_neighbours_Å": [2.065, 2.085, 2.105]}, "saddle": {"change_in_formation_energy_meV": [287, 0, -296], "mean_distance_from_C_to_its_2_nearest_Al_Å": [1.789, 1.796, 1.803], "mean_distance_from_an_empty_site_of_O_to_its_neighbours_Å": [2.064, 2.079, 2.095]}, "barrier_eV": [3.051, 2.954, 2.857]}, "biaxial_strain_on_(0 0 1)": {"strain_%": [-2.0, -1.0, 0.0, 1.0, 2.0], "stress_GPa": [-12.97, -6.27, 0.0, 5.85, 11.31], "volume_change_per_unit_strain": 1.53, "lowest_form": {"change_in_formation_energy_meV": [195, 113, 0, -144, -319], "mean_distance_from_C_to_its_4_nearest_Al_Å": [1.896, 1.898, 1.901, 1.905, 1.909], "mean_distance_from_an_empty_site_of_O_to_its_neighbours_Å": [2.039, 2.061, 2.085, 2.109, 2.134]}, "saddle": {"change_in_formation_energy_meV": [1035, 520, 0, -524, -1052], "mean_distance_from_C_to_its_2_nearest_Al_Å": [1.773, 1.784, 1.796, 1.808, 1.821], "mean_distance_from_an_empty_site_of_O_to_its_neighbours_Å": [2.05, 2.064, 2.079, 2.094, 2.109]}, "barrier_eV": [3.793, 3.36, 2.954, 2.574, 2.221]}, "uniaxial_stress_along_[1 0 0]_unless_another_is_named": {"strain_%": [-1.0, 0.0, 1.0], "stress_GPa": [-4.31, 0.0, 4.23], "volume_change_per_unit_strain": 0.54, "lowest_form": {"direction": ["[1 1 0]", null, "[0 1 0]"], "change_in_formation_energy_meV": [-38, 0, -139], "mean_distance_from_C_to_its_4_nearest_Al_Å": [1.905, 1.901, 1.905], "mean_distance_from_an_empty_site_of_O_to_its_neighbours_Å": [2.072, 2.085, 2.092]}, "saddle": {"direction": ["[1 1 0]", null, "[0 1 0]"], "change_in_formation_energy_meV": [37, 0, -292], "mean_distance_from_C_to_its_2_nearest_Al_Å": [1.793, 1.796, 1.801], "mean_distance_from_an_empty_site_of_O_to_its_neighbours_Å": [2.077, 2.079, 2.085]}, "barrier_eV": [3.028, 2.954, 2.8]}}, "run_times": ["r²SCAN relaxation and search for lower states of the perfect supercell, in the DFT code (190 atoms): 118 s on 8 vCPUs (AMD EPYC).", "r²SCAN relaxation and search for lower states, in the DFT code (189 atoms): 147 s on 8 vCPUs (AMD EPYC).", "r²SCAN relaxations and searches for lower states under strain of the perfect supercell, in the DFT code, 4 runs (190 atoms): 191 to 291 s each on 8 vCPUs (AMD EPYC).", "r²SCAN relaxations and searches for lower states under strain, in the DFT code (189 atoms): 1,014 s on 8 vCPUs (AMD EPYC).", "r²SCAN saddle search and search for lower states, in the DFT code (189 atoms): 541 s on 8 vCPUs (AMD EPYC).", "r²SCAN saddle searches and searches for lower states under strain, in the DFT code (189 atoms): 731 s on 8 vCPUs (AMD EPYC).", "HSE06 relaxation and search for lower states of the perfect supercell, in the DFT code (190 atoms): 35 s on one H200.", "HSE06 relaxation and search for lower states, in the DFT code (189 atoms): 25 s on one H200.", "HSE06 saddle search and search for lower states, in the DFT code (189 atoms): 28 s on one H200.", "PBEsol relaxation and search for lower states of the perfect supercell, in the DFT code (190 atoms): 55 s on 8 vCPUs (AMD EPYC).", "PBEsol relaxation and search for lower states, in the DFT code (189 atoms): 95 s on 8 vCPUs (AMD EPYC).", "PBEsol saddle search and search for lower states, in the DFT code (189 atoms): 69 s on 8 vCPUs (AMD EPYC)."]}